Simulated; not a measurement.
{"formula": "C6H5K2NaO7", "space_group": "P-1", "property": "orbital make-up of the electronic states", "method": {"name": "r²SCAN+rVV10, with Löwdin's projections of the states", "program": "our DFT code", "known_error": "In our tests on 61 crystals, our DFT code and VASP agreed within 0.05 eV on a centre and 1 point on a share nine times in ten, but another choice of orbitals often changes a share by 10 to 60% of itself, and typically moves a centre by 0.1 eV, or by 0.3 for an early metal's d and 0.7 for a metal's p."}, "notes": ["Our DFT code projects the states on free atoms' orbitals, made orthogonal by Löwdin's method, and our own script averages over energy, so counts and shares are approximate.", "A shell's centre is the mean energy of the middle 80% of its filled states, over all its element's atoms, and its marks are the means around their 10% and 90% points. Its count includes its share of the bonds, so a formally empty shell has one too.", "What a shell has below the lowest energy that is counted, as in the 2s bands of N, O and F, is left out, so its count can be short.", "Energies are from the valence-band top, and states are counted down to −12 eV, or −17 for K 3p. A shell may have gaps between its marks, so its centre is a mean and needn't be a level. Weight in a distant band can pull a mark far out, and the centre too.", "The shares of the highest filled and the lowest empty state are means over any states that are degenerate with them. Those within 0.3 eV can differ, since a flatter band nearby can outweigh that state.", "The rest of the states lies in shells that aren't named, such as most elements' outer s, or in no orbital, as between the atoms. Most metals' empty p shells aren't projected on, so their neighbours' counts and shares take in part of that weight.", "The remaining notes are on the crystal's structure and ground state.", "The gap in r²SCAN+rVV10 is typically 20 to 30% too narrow, by our tests."], "structure": {"cell": {"a": 5.444, "b": 7.608, "c": 11.073, "alpha": 82.37, "beta": 88.73, "gamma": 83.83}, "sites": [["K", "2i", 0.2363, 0.4572, 0.1369], ["K", "2i", 0.2511, 0.635, 0.4129], ["Na", "2i", 0.2481, 0.1289, 0.4038], ["H", "2i", 0.0084, 0.8225, 0.8172], ["H", "2i", 0.0419, 0.1187, 0.8671], ["H", "2i", 0.2643, 0.0016, 0.9697], ["H", "2i", 0.2761, 0.7025, 0.8853], ["H", "2i", 0.3482, -0.0253, 0.192], ["C", "2i", 0.2041, 0.7845, 0.8023], ["C", "2i", 0.2392, 0.0775, 0.8785], ["C", "2i", 0.2374, 0.6733, 0.6962], ["C", "2i", 0.2709, 0.0563, 0.656], ["C", "2i", 0.3333, 0.9546, 0.7839], ["C", "2i", 0.3759, 0.2429, 0.8767], ["O", "2i", 0.0493, 0.0673, 0.6227], ["O", "2i", 0.0462, 0.6206, 0.6553], ["O", "2i", 0.2623, 0.3783, 0.9138], ["O", "2i", 0.3999, 0.7667, 0.1588], ["O", "2i", 0.4071, 0.0912, 0.2023], ["O", "2i", 0.4415, 0.1222, 0.5933], ["O", "2i", 0.452, 0.6426, 0.654]], "relaxed_in": "r²SCAN+rVV10", "starting_structure": "a measured one from the Crystallography Open Database"}, "values": {"filled_shells": {"K 3p": {"electrons_per_atom": 6.0, "centre_eV": -11.59, "lower_mark_eV": -11.7, "upper_mark_eV": -11.4}, "H 1s": {"electrons_per_atom": 0.6, "centre_eV": -5.17, "lower_mark_eV": -8.8, "upper_mark_eV": -2.7}, "C 2p": {"electrons_per_atom": 2.3, "centre_eV": -5.22, "lower_mark_eV": -8.8, "upper_mark_eV": -1.8}, "O 2p": {"electrons_per_atom": 4.8, "centre_eV": -2.86, "lower_mark_eV": -6.8, "upper_mark_eV": -0.4}}, "shares_within_0.3_eV_of_the_valence_band_top_percent": {"O 2p": 74, "C 2p": 18, "H 1s": 2, "the rest": 6}, "shares_within_0.3_eV_of_the_conduction_band_bottom_percent": {"C 2p": 45, "O 2p": 27, "H 1s": 8, "the rest": 19}, "shares_of_the_highest_filled_state_percent": {"O 2p": 76, "C 2p": 18, "H 1s": 1, "the rest": 5}, "shares_of_the_lowest_empty_state_percent": {"C 2p": 43, "O 2p": 23, "H 1s": 6, "the rest": 28}}, "ground_state": {"method": "r²SCAN+rVV10", "program": "our DFT code", "energy_above_hull_meV_per_atom": 104, "magnetic_order": "none"}, "notes_on_the_results": {"notes": ["The highest energy at which K 3p holds most of the states is −11.40 eV, and the next band begins 0.60 eV above that."]}, "run_times": {"this_property": ["Our DFT code, r²SCAN+rVV10 single point with density of states (42 atoms, 60 k-points, 400-point k-mesh for the density of states): 1.8 min on 16 vCPUs (AMD EPYC)."]}}